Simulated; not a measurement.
{"molecule": "AsCl2(hmds)", "what": "The cross section and rate for the ionisation of (bis(trimethylsilyl)amino)dichloroarsine by electrons, with its polarisability, in the gas", "formula": "C6H18AsCl2NSi2", "ligands": {"hmds": "bis(trimethylsilyl)amido"}, "about": "Each species is calculated as one molecule in vacuum, in its lowest form found. Molecules are chosen to fill series, and some have never been made.", "series": ["The ions of MCl2(hmds), in the gas", "The ions of AsCl2X, in the gas"], "method": {"structure": "The lowest form found of the neutral, a singlet, from starts that the learned potential OrbMol-v2 proposed. It was relaxed in ωB97X-D3(BJ), in PySCF.", "cross_section": "The binary-encounter-Bethe (BEB) model of Kim and Rudd (Phys. Rev. A 50, 3954), a formula with no fitted constant, on the binding and kinetic energies of Hartree–Fock orbitals from PySCF 2.15.1. Those are in def2-TZVP. The level with the largest share (73%) of the orbital that ωB97X-D3(BJ)'s ion lacks is moved to ωB97M-V's vertical ionisation energy, as is any that lies above that, and the others keep Hartree–Fock's energies, which are often too deep. The rates depend strongly on those levels, so they're rougher than the peak. It's the total over all the ions that a collision gives, but leaves out excitation followed by autoionisation. Orbitals of like energies are listed together. Atoms beyond Ne have that basis uncontracted, and SBKJC core potentials, after Huo and Kim (Chem. Phys. Lett. 319, 576). Ionisation from those cores is left out.", "on_G₀W₀'s_levels": "The same sum, on ωB97X-D3(BJ)'s orbitals in that basis, with their binding energies from PySCF's G₀W₀ (density-fitted, by analytic continuation), and with no level moved. Each estimates a band of the photoelectron spectrum, without spin–orbit coupling, though beyond about 20 eV a real band often breaks up into satellites. Levels that DFT puts deeper than 40 eV only keep DFT's energies, and are marked so. A level's make-up is Löwdin's, in the free atoms' orbitals.", "dipole_and_polarisability": "ωB97M-V without its VV10 term, in PySCF, with all electrons in x2c-TZVPPall and diffuse functions. The polarisability is the electronic part alone, from the dipole in small static fields."}, "checks_against_measurements": ["On 13 measured peak cross sections of main-group molecules (etchants, CO2 and halides of Si, Ga, Ge and Sn), BEB on Hartree–Fock's levels is off by a mean of 1.54 Å² (20.6%), and it misses the limits that were set beforehand (20% in values, 50% in their differences, and 85% of those with the right sign). Its mean signed error is -9.8%, and its largest is 3.71 Å². Its differences between related molecules are 38% off, and 10 of the 11 that are clearly not zero have the right sign. On those 13, BEB on G₀W₀'s levels is off by 22.7%, and misses the limits too. On 7 more (alcohols, oxides of nitrogen and C2H2), which are too few to judge, the two are off by 12.5% and 20.6%, or 16.1% and 19.5% with a rough value for SiMe4.", "The rates, and the cross sections away from the peak, aren't checked.", "On 240 measured photoelectron bands up to 20 eV, of 50 small closed-shell molecules with no metal (matched in order), G₀W₀ is off by a mean of 0.24 eV (1.6%) and at most 1.0 eV, which passes the limit of 3% that was set beforehand. On 58 measured first bands of closed shells, many with heavy atoms, G₀W₀ is off by a mean of 0.15 eV (1.3%) and at most 0.5 eV, which passes the limit of 3% that was set beforehand. Radicals' aren't checked.", "On 16 measured polarisabilities (of hydrides, halides, three metallocenes and OsO4), ωB97M-V is off by a mean of 0.31 Å³ (3.6%), which passes the limit of 6% that was set beforehand, as do its trends. It had no case like this one, so this counts as unchecked."], "vertical_ionisation_energy_eV": {"ωB97M-V": 9.23, "PBE0-D3(BJ)": 8.87, "r²SCAN-D4": 8.65, "B2GP-PLYP-D3(BJ)": 9.26}, "Hartree–Fock_orbitals_[binding_eV,kinetic_eV,electrons]": [[10.3, 25.7, 2], [10.7, 36.1, 2, "moved to the ionisation energy"], [11.8, 28.9, 4], [12.0, 25.3, 2], [12.0, 29.2, 2], [12.5, 25.3, 4], [13.0, 28.6, 2], [13.2, 25.2, 2], [13.7, 28.7, 2], [14.5, 26.7, 8], [14.8, 25.2, 6], [15.2, 24.2, 4], [15.6, 23.8, 4], [16.0, 22.9, 4], [16.3, 22.6, 2], [16.9, 22.7, 2], [18.7, 25.2, 2], [21.4, 20.8, 2], [25.3, 33.0, 8], [26.5, 29.1, 4], [29.1, 14.8, 2], [29.7, 21.8, 2], [31.7, 33.8, 2], [304.9, 435.9, 12], [423.2, 601.9, 2]], "BEB_cross_section_Å²": {"10 eV": 0.114, "12 eV": 0.697, "15 eV": 3.58, "20 eV": 11.6, "30 eV": 23.0, "50 eV": 32.2, "70 eV": 34.0, "100 eV": 32.8, "200 eV": 25.5, "500 eV": 14.7, "1000 eV": 8.86}, "its_peak": {"eV": 72, "Å²": 34.0}, "BEB_rate_coefficient_for_Maxwellian_electrons_m³_per_s": {"kT = 2 eV": {"value": 6e-16, "with_the_methods'_highest_and_lowest_ionisation_energies": [5.9e-16, 6.8e-16]}, "kT = 3 eV": {"value": 5.5e-15, "with_the_methods'_highest_and_lowest_ionisation_energies": [5.5e-15, 5.9e-15]}, "kT = 5 eV": {"value": 4e-14, "with_the_methods'_highest_and_lowest_ionisation_energies": [4e-14, 4.2e-14]}, "kT = 10 eV": {"value": 2.3e-13, "with_the_methods'_highest_and_lowest_ionisation_energies": [2.3e-13, 2.3e-13]}}, "on_G₀W₀'s_levels": {"G₀W₀_levels_[binding_eV,kinetic_eV,electrons,make-up]": [[9.6, 31.9, 2, "28% Cl 3p, 27% N 2p"], [9.8, 33.0, 2, "28% N 2p, 26% Cl 3p"], [11.0, 26.0, 2, "74% Cl 3p"], [11.0, 29.3, 4, "57% C 2p"], [11.1, 29.6, 2, "54% C 2p"], [11.5, 25.7, 4, "74% Cl 3p"], [11.9, 29.1, 2, "33% C 2p, 22% N 2p"], [12.1, 26.6, 2, "55% Cl 3p"], [12.6, 28.3, 2, "36% C 2p"], [13.6, 27.4, 8, "52% C 2p, 32% H 1s"], [13.9, 25.6, 6, "49% C 2p, 30% H 1s"], [14.2, 24.2, 4, "48% C 2p, 28% H 1s"], [14.6, 23.8, 6, "52% C 2p, 29% H 1s"], [15.1, 22.6, 4, "52% C 2p, 26% H 1s"], [15.5, 23.6, 2, "36% C 2p"], [16.8, 25.2, 2, "36% N 2p, 25% C 2p"], [19.0, 21.9, 2, "36% As 4s"], [22.2, 33.8, 8, "51% C 2s, 37% H 1s"], [23.1, 29.3, 4, "46% C 2s, 31% H 1s"], [24.4, 14.9, 2, "89% Cl 3s"], [24.9, 25.6, 2, "54% Cl 3s, 21% N 2s"], [26.5, 28.7, 2, "34% N 2s, 21% Cl 3s"], [279.0, 435.5, 12, "99% C 1s", "DFT's"], [392.0, 601.4, 2, "100% N 1s", "DFT's"]], "BEB_cross_section_Å²": {"10 eV": 0.0842, "12 eV": 1.21, "15 eV": 5.52, "20 eV": 15.0, "30 eV": 27.8, "50 eV": 37.3, "70 eV": 38.8, "100 eV": 37.0, "200 eV": 28.5, "500 eV": 16.3, "1000 eV": 9.74}, "its_peak": {"eV": 68, "Å²": 38.8}, "BEB_rate_coefficient_for_Maxwellian_electrons_m³_per_s": {"kT = 2 eV": 8.5e-16, "kT = 3 eV": 7.6e-15, "kT = 5 eV": 5.2e-14, "kT = 10 eV": 2.8e-13}, "agreement": "Its first level, at 9.60 eV, is 4% above ωB97M-V's vertical ionisation energy. Its peak is 14% above that on Hartree–Fock's levels, and its rate at kT = 3 eV is 38% above theirs."}, "in_ωB97M-V": {"dipole_moment_D": 3.34, "mean_polarisability_Å³": 27.7}, "atoms_in_ωB97X-D3(BJ)_Å": "As 0.000 0.000 0.000; Cl -0.356 -0.059 -2.165; Cl 0.887 2.004 0.086; C -0.875 -2.125 2.134; Si -2.262 -0.942 1.700; C -2.873 -0.196 3.300; C -3.599 -1.942 0.864; N -1.651 0.322 0.629; Si -2.588 1.798 0.333; C -2.221 3.037 1.681; C -2.274 2.554 -1.342; C -4.415 1.385 0.364; H -0.016 -1.625 2.609; H -0.503 -2.698 1.271; H -1.281 -2.850 2.860; H -3.229 -1.003 3.961; H -3.701 0.514 3.167; H -2.055 0.328 3.818; H -3.852 -2.815 1.487; H -3.243 -2.315 -0.110; H -4.521 -1.372 0.692; H -1.161 3.330 1.671; H -2.456 2.634 2.677; H -2.829 3.945 1.532; H -2.877 3.476 -1.395; H -2.605 1.886 -2.150; H -1.226 2.822 -1.523; H -4.774 0.957 1.310; H -4.680 0.697 -0.454; H -4.968 2.324 0.198", "run_times": ["ωB97X-D3(BJ) relaxations of a neutral species, with its vibrations, and its single points in four functionals and with spin–orbit coupling, and its ions at that structure, its Hartree–Fock orbitals and its dipole in small fields, in PySCF (30 atoms): 3,081 s on 16 vCPUs (AMD EPYC).", "ωB97X-D3(BJ) single points of a neutral and its cation, with the neutral's Hartree–Fock orbitals and G0W0 levels, in PySCF (30 atoms): 1,120 s on 16 vCPUs (AMD EPYC)."]}